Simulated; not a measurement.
{"formula": "EuIrSi3", "space_group": "I4mm", "property": "surface energy and work function", "of": {"face": "(1 0 1)", "terminations": ["half a plane of Eu, with Si at 1.02 Å beneath it as cut", "half a plane of Eu, with Si at 0.92 Å beneath it as cut"]}, "method": {"name": "r²SCAN on a slab", "program": "dft", "known_error": "In our r²SCAN tests on four faces of Fe and Ni, work functions were 0.25 to 1.0 eV too low, and Fe's mean surface energy matched measurement; other magnets' are untested."}, "notes": ["The slab was started in the crystal's magnetic order, and no other was tried at the face.", "The surface stress is rough: in our test on one face of a metal, it went from 0.8 to 1.9 N/m with the mesh and the thickness.", "The moments are sizes, for each element's outermost atoms, however deep those lie. Each is within a sphere whose radius is about 0.4 of its atom's shortest bond, so a change in that bond at the face changes the value by that alone.", "The cut leaves half of one plane on each side, and a face that ends in a whole plane can have very different values.", "The cut breaks 26.5 Eu–Si (3.11 to 3.34 Å), 11.0 Eu–Ir (3.35 to 3.42 Å), 4.4 Ir–Si (2.37 Å) and 4.4 Si–Si (2.59 Å) bonds per nm², for the two new faces together.", "The slab's two sides differ, so its energy and stress are their means, and any pair of numbers is in the order of the terminations.", "The slab is bare and stoichiometric. A learned potential (PET-OMat) chose its cut and starting positions, from which r²SCAN relaxed it, with its middle held. A reconstruction may have been missed, and no other thickness was tried.", "The values leave out spin–orbit coupling.", "The remaining notes are on the crystal's structure and ground state.", "r²SCAN puts Eu's filled 4f levels too high, which narrows the gap of a compound of divalent Eu or closes it, and its volume can be 5% too small. It also binds trivalent Eu too weakly, by about 0.6 eV for each Eu atom beyond its usual error, in our test against measurement.", "r²SCAN can choose the wrong magnetic order in a metal."], "structure": {"cell": {"a": 4.224, "c": 9.862}, "sites": [["Eu", "2a", 0, 0, 0], ["Ir", "2a", 0, 0, 0.3468], ["Si", "2a", 0, 0, 0.586], ["Si", "4b", 0, 0.5, 0.2379]], "relaxed_in": "r²SCAN", "starting_structure": "a calculated one from the Materials Project", "slab": {"atoms": 30, "thickness_A": 11.6, "surface_cell": {"a": 4.22, "b": 10.73, "gamma": 90.0}}}, "values": {"mean_surface_energy_J_per_m2": 1.43, "work_function_eV": [3.1, 3.32], "mean_tensile_surface_stress_averaged_over_directions_N_per_m": 1.8, "outer_atoms_move_out_from_slab_middle_A": [{"Eu": -0.22}, {"Eu": -0.15}], "moment_within_spheres_of_topmost_atoms_μB": [{"Eu": 6.85}, {"Eu": 6.79}], "their_moment_within_spheres_in_the_crystal_μB": [{"Eu": 6.66}, {"Eu": 6.66}]}, "ground_state": {"method": "r²SCAN", "program": "dft", "energy_above_hull_meV_per_atom": 0, "magnetic_order": "antiferromagnetic"}, "notes_on_the_results": {"notes": ["Another cut of this face gives 1.37 J/m², as the mean of its two sides.", "The remaining notes are on the crystal's structure and ground state.", "Spin–orbit coupling takes the ground state's density of states at the Fermi level from 0.45 to 0.57 per eV per atom."]}, "run_times": {"this_property": ["The learned potential PET-OMat, first guess at the structure, which DFT may not use (10 atoms): 9 s on 4 vCPUs (Intel Xeon).", "The learned potential PET-OMat, screening and relaxations of candidate slabs, 3 runs (at most 96 atoms): from 33 s (1 face) to 2.0 min (12 faces) on 16 vCPUs, summing to 3.5 min.", "r²SCAN relaxation in a fixed cell, 5 runs (spin-polarised, cell with vacuum): from 42 s (30 atoms, 36 k-points, 5 steps) to 3.3 min (30 atoms, 36 k-points, 6 steps) on 16 vCPUs, summing to 7.4 min.", "r²SCAN single point, 7 runs (spin-polarised): from 24 s (10 atoms, 1,183 k-points) to 4.0 min (30 atoms, 78 k-points, cell with vacuum) on 16 vCPUs, summing to 14 min.", "r²SCAN single point, 2 runs (10 atoms, spin-polarised): 1.9 min (1,248 k-points) and 3.2 min (1,326 k-points) on 4 vCPUs (Intel Xeon 6975P-C).", "Together these used 7.0 vCPU-hours.", "These runs were for 5 cuts of its faces together."]}}